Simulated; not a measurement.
{"formula": "Th2U2N7", "space_group": "Fd-3m", "property": "band gap", "method": {"name": "HSE06, without phonons or spin–orbit coupling", "program": "dft", "known_error": "In our tests HSE06 closed several narrow gaps, of up to 0.3 eV, and an optical one of 0.75 eV. A zero can also be false where the real crystal has a lower symmetry."}, "notes": ["The calculation keeps the crystal's symmetry, so it could miss a gap that needs orbitals or charges to order, or atoms to pair.", "The remaining notes are on the crystal's structure and ground state.", "In our tests against measurement, r²SCAN bound U₂N₃ too strongly, by 0.12 to 0.15 eV per atom, though it had UN's formation energy right."], "structure": {"origin_choice": 2, "cell": {"a": 10.947}, "sites": [["Th", "16c", 0, 0, 0], ["U", "16d", 0.5, 0.5, 0.5], ["N", "8a", 0.125, 0.125, 0.125], ["N", "48f", 0.4133, 0.125, 0.125]], "relaxed_in": "r²SCAN", "starting_structure": "a calculated one from the Alexandria database"}, "values": {"band_gap_eV": 0.0, "band_gap_with_spin_orbit_eV": null}, "ground_state": {"method": "r²SCAN", "program": "dft", "energy_above_hull_meV_per_atom": 24, "band_gap_eV": 0.0, "band_gap_with_spin_orbit_eV": 0.0, "magnetic_order": "none"}, "notes_on_the_results": {"notes": ["HSE06 with spin–orbit coupling wasn't run, since so plain a metal would have no gap with it either.", "The remaining notes are on the crystal's structure and ground state.", "The ground state's Fermi level lies about 0.1 eV below a gap of about 1.4 eV, with 2 holes between them for every 22 atoms. DFT can miss strong correlation in the 5f bands of uranium, so the real states at the Fermi level may be quite different.", "Spin–orbit coupling takes the ground state's density of states at the Fermi level from 0.57 to 0.44 per eV per atom."]}, "run_times": {"this_property": ["HSE06 single point with band energies (22 atoms, 4×4×4 k-mesh, bands at 3 k-points): 4.9 min on 16 vCPUs (Intel Xeon).", "HSE06 single point (22 atoms, 4×4×4 k-mesh): 89 s on 16 vCPUs (Intel Xeon).", "Together these used 1.7 vCPU-hours."]}}